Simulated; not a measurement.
{"formula": "Rb4BeAs2", "space_group": "R-3m", "property": "electric field gradients and quadrupole couplings", "method": {"name": "r²SCAN+rVV10", "program": "dft", "known_error": "In our tests on 74 crystals, 83 quadrupole couplings of various elements lay typically 10% from the measured ones, and within 25% four times in five, though small ones can be far off."}, "notes": ["The gradients are for atoms at rest. Vzz is the tensor's principal value of largest size. A coupling is the size of eQVzz/h, for the isotope's tabulated quadrupole moment Q (Stone, IAEA, INDC(NDS)-0833, 2021). A site's number counts its element's sites in the structure's order.", "The remaining notes are on the crystal's structure and ground state.", "The gap in r²SCAN+rVV10 is typically 20 to 30% too narrow, by our tests."], "values": {"sites": {"Rb1": {"Vzz_1e21_V_per_m2": -0.22, "asymmetry": 0.0, "isotope": "87Rb", "quadrupole_coupling_size_MHz": 0.713, "highest_NQR_line_MHz": 0.356}, "Rb2": {"Vzz_1e21_V_per_m2": 5.88, "asymmetry": 0.0, "isotope": "87Rb", "quadrupole_coupling_size_MHz": 19.0, "highest_NQR_line_MHz": 9.49}, "Be": {"Vzz_1e21_V_per_m2": -1.15, "asymmetry": 0.0, "isotope": "9Be", "quadrupole_coupling_size_MHz": 1.48, "highest_NQR_line_MHz": 0.738}, "As": {"Vzz_1e21_V_per_m2": -4.01, "asymmetry": 0.0, "Vzz_axis": "along c (towards a neighbouring Be)", "isotope": "75As", "quadrupole_coupling_size_MHz": 30.2, "highest_NQR_line_MHz": 15.1}}}, "structure": {"cell": {"a": 5.874, "c": 26.46}, "sites": [["Rb", "6c", 0, 0, 0.2084], ["Rb", "6c", 0, 0, 0.3714], ["Be", "3a", 0, 0, 0], ["As", "6c", 0, 0, 0.0782]], "relaxed_in": "r²SCAN+rVV10", "starting_structure": "a calculated one, made by putting other elements into a structure from the Materials Project or the Crystallography Open Database and relaxing it with the learned potential PET-OMat"}, "ground_state": {"method": "r²SCAN+rVV10", "program": "dft", "energy_above_hull_meV_per_atom": 0, "magnetic_order": "none"}, "notes_on_the_results": {"notes": ["By Löwdin's projections, As's p orbital along the axis of Vzz holds 1.42 electrons, and the two across it 1.52 each on average. These counts move charge from anions to cations, so they compare only between sites with like neighbours, and to about 0.03 electron. In our tests an imbalance of under 0.2 electron followed the gradient poorly."]}, "run_times": {"this_property": ["r²SCAN+rVV10 single point with electric field gradients (7 atoms, 196 k-points): 23 s on 4 vCPUs (Intel Xeon).", "r²SCAN+rVV10 single point (7 atoms, 196 k-points): 29 s on 4 vCPUs (Intel Xeon).", "Together these used 3.5 vCPU-minutes."]}}